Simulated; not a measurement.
{"fragment": "HF", "formula": "HF", "face": "Pt(111)", "about": "Part of a network of reactions for the thermal atomic layer deposition of Pt on itself. The slab was cut from the crystal at rev-vdW-DF2's lattice (a = 3.954 Å), and is 6.8 Å thick, with its lowest 50% of atoms held. In rev-vdW-DF2's tests of this slab with Cl, CO and an adatom, a finer k-mesh than the energies' moved an energy of adsorption by up to 0.02 eV (1.5%), a wider cell (where the site was the same) by 0.03 eV (1.7%), and more held layers by 0.04 eV (2.7%), where the percentages are of those energies' mean size.", "method": "Plane-wave PAW DFT. rev-vdW-DF2 made the structures and vibrations, from starts that learned potentials proposed, and r²SCAN+rVV10, optB88-vdW and RPBE are single points on those structures. optB88-vdW is close kin to rev-vdW-DF2, so their agreement shows little, and RPBE has no dispersion, so it binds large fragments too weakly. A star marks what is adsorbed. Each fragment is alone in its cell on a clean face, where a film that grows is crowded and rough. Energies are electronic, with no zero-point energy unless they say so. The slab is Pt76, with its lowest 38 atoms held, in a cell of 1.29 nm² by 22.5 Å, with a dipole correction. Its k-mesh is 2×2 shifted for structures and 3×3 shifted for energies, which are extrapolated from a Gaussian smearing of 0.2 eV. Each energy had a search for lower electronic states. rev-vdW-DF2's also tested for a magnet, and the other methods have spin only where it found one. Free molecules and solids were relaxed in rev-vdW-DF2 too, in cells and meshes of their own, and each method has one cutoff for them and the slab. Atoms count as bonded within 1.22 times the sum of their covalent radii plus 0.1 Å, and hollows of different stacking aren't told apart. Wavenumbers are with the slab held still, so by the reduced mass the stretch of a bond to one of its atoms is too low, by up to about half where that atom is much the lighter.", "search": "The learned potential PET-MAD relaxed 32 starts, which were made by docking it at random sites. It then tried 16 changes to the lowest. Another learned potential relaxed 48 more starts. DFT relaxed 5 of the proposed structures.", "known_errors": ["Against 9 binding energies of H, O and small molecules on Ru, Rh and Ir, derived from measurements, the mean absolute error was 0.33 eV (29% of the mean size) in rev-vdW-DF2, 0.49 (43%) in r²SCAN+rVV10, 0.33 (29%) in optB88-vdW and 0.29 (25%) in RPBE. In rev-vdW-DF2, all of them were too strong. RPBE's error is mostly that of NH₃ and two alkanes, which it binds too weakly or not at all. In rev-vdW-DF2, 7 differences between them of over 0.2 eV (0.61 on average) were 25% off, and 100% had the right sign. So rev-vdW-DF2 missed our pass mark (0.2 eV and 25%, with differences under 50% off and 85% right in sign). Trends between faces are barely tested. No measured case had a halogen, a precursor or a large ligand, or was on Mo or a compound.", "A random 75 early fragments were searched again, about three times as hard and from another seed. In rev-vdW-DF2 that found a state over 0.1 eV lower (3% of a mean formation energy) in 6 of them, by at most 0.8 eV. The larger ones among them had had about 50 to 65 starts on PET-MAD, where later ones have 112."], "adsorption_energy_eV": {"reaction": "HF(g) → HF*", "rev-vdW-DF2": -0.17, "r²SCAN+rVV10": -0.24, "optB88-vdW": -0.19, "RPBE": -0.03, "range": "0.21 eV, 133% of their mean size (0.07 eV without RPBE)", "signs": "too near zero to tell"}, "desorption": {"about": "Whole, by detailed balance with an ideal gas, assuming that every collision sticks with no barrier, on 15 sites a nm². It may react sooner. The adsorbate's atoms vibrate harmonically on a rigid slab, with imaginary modes and those under 50 cm⁻¹ raised to that, which understates the entropy of what is loosely bound.", "°C": [200, 300, 400], "rev-vdW-DF2_zero_point_change_on_adsorbing_eV": 0.01, "free_energy_of_adsorption_at_10_Pa_eV": {"rev-vdW-DF2": [0.67, 0.84, 1.0], "r²SCAN+rVV10": [0.6, 0.77, 0.93], "optB88-vdW": [0.65, 0.82, 0.98]}, "log10_rate_constant_per_s": {"rev-vdW-DF2": [11.4, 11.6, 11.7], "r²SCAN+rVV10": [10.7, 11.0, 11.2], "optB88-vdW": [11.2, 11.4, 11.5], "range": [0.7, 0.6, 0.5]}, "unbound_at_this_structure_or_too_weakly_bound_for_a_rate_in": ["RPBE"]}, "in_rev-vdW-DF2": {"bonded": "no bond to the slab", "bonds_to_the_slab_Å": "none, and the nearest contact is 2.70 Å", "own_bonds_Å": {"F1–H2": 0.95}, "bader_charge_e": -0.06, "bader_charges_e": {"F1": -0.71, "H2": 0.65}, "work_function_eV": {"clean": 5.95, "with_it": 6.45}, "largest_move_of_a_slab_atom_Å": 0.0, "wavenumbers_cm-1": "20 26 88 109 134 3623", "structure_Å": "F1 0.00 0.00 3.15; H2 -0.01 -0.03 2.20"}, "run_times": ["a search for a fragment's poses with the learned potential PET-MAD (78 atoms): 161 s on 16 vCPUs (Intel Xeon).", "relaxations with a learned potential, and not DFT (78 atoms): 4 s on one shared H100.", "rev-vdW-DF2 relaxation of a slab, 6 runs (76 to 78 atoms): 85 to 760 s each on 16 vCPUs (AMD EPYC, Intel Xeon).", "rev-vdW-DF2 single point on a slab, with a search for lower electronic states, 3 runs (76 to 78 atoms): 46 to 482 s each on 16 vCPUs (AMD EPYC, Intel Xeon).", "r²SCAN+rVV10 single point on a slab, with a search for lower electronic states, 2 runs (76 to 78 atoms): 208 to 541 s each on 16 vCPUs (AMD EPYC, Intel Xeon).", "optB88-vdW single point on a slab, with a search for lower electronic states, 2 runs (76 to 78 atoms): 71 to 112 s each on 16 vCPUs (AMD EPYC).", "RPBE single point on a slab, with a search for lower electronic states, 2 runs (76 to 78 atoms): 78 to 120 s each on 16 vCPUs (AMD EPYC).", "rev-vdW-DF2 force constants of an adsorbate by finite differences in the DFT code (78 atoms): 750 s on 16 vCPUs (Intel Xeon)."]}